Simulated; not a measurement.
{"formula": "LaYSeS", "space_group": "R3m", "property": "optical response and colour of a metal", "method": {"name": "r²SCAN", "program": "dft", "known_error": "In our tests on 21 metals, its reflectance near 633 nm missed the measured one by 4 percentage points in the median, but by 19 to 28 in copper, TiN and AuAl₂, and in an earlier test by 38 in VN."}, "notes": ["The spectrum is that of independent particles, without local fields or spin–orbit coupling. The free electrons' damping isn't calculated, but taken as 0.1 eV. The transitions between bands are smeared by 0.1 eV, and their lifetimes, which would smooth peaks and dips, are left out.", "A reflectance is a flat surface's at normal incidence, and the colour is that of its mirror reflection in daylight. They and ε are means over polarisations. The film is free-standing and has that mean ε, and the sunlight is AM1.5G. The sphere is far smaller than the wavelength, and a value for a range is a mean over photon energy.", "r²SCAN misplaces the f levels of La, so the transitions from or to them are unreliable.", "The lowest plasmon is taken as the first energy at which ε₁ rises through zero with an ε₂ under 2, or under 5 if that zero is sharp. The strongest peak of energy loss can lie far higher. Over 8 eV ε₁ often grazes zero, so the plasmon can be many eV wide, and another zero could have counted. Its energy hasn't been tested against measurement."], "values": {"unscreened_plasma_energy_of_free_electrons_eV": 3.61, "least_unscreened_plasma_energy_over_polarisations_eV": 2.42, "polarisation_of_plasmon_and_onset": "across c", "lowest_plasmon_eV": 11.87, "interband_onset_eV": null, "reflectance_percent": {"450 nm": 22, "550 nm": 37, "633 nm": 60, "650 nm": 64}, "permittivity_at_633_nm": {"ε1": -4.0, "ε2": 3.4}, "interband_ε2": {"0.5 eV": 85, "0.75 eV": 25, "1 eV": 40, "1.25 eV": 13, "1.5 eV": 6.0, "2 eV": 3.1, "3 eV": 2.4, "5 eV": 5.3}, "plasmonic_quality_−ε1/ε2_at_633_nm": 1.2, "colour_CIELAB": {"L*": 69, "a*": 12, "b*": 26, "C*": 28}, "sunlight_absorbed_by_an_opaque_piece_percent": 40, "daylight_through_a_10_nm_film_percent": 70, "width_of_hyperbolic_range_eV": 0.27, "absorption_of_a_small_sphere_in_water_um2_per_um3": {"400 to 700 nm": 44, "700 to 1350 nm": 7.4}, "mean_interband_ε2_from_800_to_2500_nm": 28}, "structure": {"cell": {"a": 4.079, "c": 20.566}, "sites": [["La", "3a", 0, 0, 0], ["Y", "3a", 0, 0, 0.4848], ["Se", "3a", 0, 0, 0.2362], ["S", "3a", 0, 0, 0.75]], "relaxed_in": "r²SCAN", "starting_structure": "a calculated one from the Alexandria database"}, "ground_state": {"method": "r²SCAN", "program": "dft", "energy_above_hull_meV_per_atom": 6, "magnetic_order": "none"}, "notes_on_the_results": {"notes": ["The free electrons' plasma energy is 3.61 eV (4.1 across c and 2.4 along c). The plasmon is given for light polarised across c, where the crystal conducts best. That polarisation's ε₁ first rises through zero at 2.68 eV, but with an ε₂ of 2.8 that is too damped to count as a plasmon. With such a loss a zero counts only if its width is under a fifth of its energy, and this one's width is 2.08 eV. The lowest zero that is sharp, or has little loss, is the plasmon at 11.87 eV.", "Up to 8 eV, the mean ε₂ of the transitions between bands has local peaks of 97 at 0.4 eV and 8.1 at 6.1 eV. For light polarised across c, the ε₂ of the transitions between bands is already over 1 at 0.3 eV, the lowest energy that is looked at, so no onset is given. A clear window, in which it stays under 1 just above the plasmon, is looked for only where the plasmon lies under 5 eV.", "At 633 nm, depending on the polarisation, it reflects 59% across c and 62% along c, a contrast of 3 points.", "Between 0.5 and 5 eV, a small sphere of it in water absorbs with its most prominent peak at 2.02 eV, where its cross-section for each volume is 65 μm² per μm³ and ε is −3.0 + 3.1i for the polarisation that absorbs most. The sphere's plasmon needs ε₁ near −3.5 and a small ε₂.", "From 0.58 eV to 0.85 eV the crystal is hyperbolic: ε₁ is negative for one polarisation and positive for another, and in both larger in size than ε₂. The loss matters least at 0.76 eV, where ε is −55 + 31i across c and 46 + 22i along c. Its lower end is set by the positive ε₁, and just beyond it ε is 11 + 12i along c. Its upper end is set by the positive ε₁, and just beyond it ε is 53 + 55i along c."]}, "run_times": {"this_property": ["r²SCAN single point with independent-particle optics (4 atoms, 784 k-points, 69 bands, k·p interpolation between the k-points): 50 s on 4 vCPUs (AMD EPYC)."]}}